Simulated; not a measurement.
{"formula": "AmAsO4", "space_group": "I4_1/a", "property": "orbital make-up of the electronic states", "method": {"name": "r²SCAN, with Löwdin's projections of the states", "program": "our DFT code", "known_error": "In our tests on 61 crystals, our DFT code and VASP agreed within 0.05 eV on a centre and 1 point on a share nine times in ten, but another choice of orbitals often changes a share by 10 to 60% of itself, and typically moves a centre by 0.1 eV, or by 0.3 for an early metal's d and 0.7 for a metal's p."}, "notes": ["Our DFT code projects the states on free atoms' orbitals, made orthogonal by Löwdin's method, and our own script averages over energy, so counts and shares are approximate.", "A shell's centre is the mean energy of the middle 80% of its filled states, over all its element's atoms, and its marks are the means around their 10% and 90% points. Its count includes its share of the bonds, so a formally empty shell has one too.", "What a shell has below the lowest energy that is counted, as in the 2s bands of N, O and F, is left out, so its count can be short.", "Energies are from the valence-band top, and states are counted down to −12 eV, or −17 for As 4s. A shell may have gaps between its marks, so its centre is a mean and needn't be a level. Weight in a distant band can pull a mark far out, and the centre too.", "In reality the 5f states of Am are much changed by spin–orbit coupling and by correlation, which are left out, so their figures are only a rough guide.", "The shares of the highest filled and the lowest empty state are means over any states that are degenerate with them. Those within 0.3 eV can differ, since a flatter band nearby can outweigh that state.", "The rest of the states lies in shells that aren't named, such as most elements' outer s, or in no orbital, as between the atoms. Most metals' empty p shells aren't projected on, so their neighbours' counts and shares take in part of that weight.", "The d shell of Am is wide enough to take in part of the neighbours' states, so its weight in the filled states can be too high.", "The remaining notes are on the crystal's structure and ground state.", "Nearly all the compounds of Am from which the hull is built are copies of like elements' compounds, so a missing competing phase is likelier than usual.", "A partly filled 5f shell has several states in r²SCAN, and a calculation can end in one that is up to 0.1 eV per atom above the lowest, with another gap and another ranking of the magnetic orders. In our tests against measurement, r²SCAN bound trivalent americium too weakly, by about 0.8 eV for each Am atom, and tetravalent by 0.4. So it can make americium divalent where it really isn't.", "The ground state's moments on americium are the spins alone, without the orbital moments that spin–orbit coupling brings. In trivalent americium, the usual kind, the orbital moment cancels the spin, so americium may really have no moment.", "r²SCAN puts the filled 5f levels of americium too high and the empty ones too low, so the real gap may be much wider than r²SCAN's, as it was by 1.5 to 2 eV in our tests of three dioxides.", "The ground state's two gaps alone don't show whether spin–orbit coupling has inverted the bands.", "With spin–orbit coupling a gap in r²SCAN is usually too narrow, unless the bands are inverted, so it needn't be nearer the real one than the gap without.", "r²SCAN can choose the wrong magnetic order, or give one to a crystal that really has none."], "structure": {"origin_choice": 2, "cell": {"a": 5.124, "c": 11.502}, "sites": [["Am", "4a", 0, 0.25, 0.125], ["As", "4b", 0, 0.25, 0.625], ["O", "16f", 0.1376, 0.0059, 0.704]], "relaxed_in": "r²SCAN", "starting_structure": "a guess, made by putting other elements into another crystal's structure, with its cell estimated from like compounds, by learned potentials and a fit to DFT's volumes"}, "values": {"filled_shells": {"Am 6d": {"electrons_per_atom": 1.1, "centre_eV": -4.74, "lower_mark_eV": -7.5, "upper_mark_eV": -2.7}, "Am 5f": {"electrons_per_atom": 6.2, "centre_eV": -0.43, "lower_mark_eV": -2.0, "upper_mark_eV": 0.0}, "As 4s": {"electrons_per_atom": 0.6, "centre_eV": -9.84, "lower_mark_eV": -10.1, "upper_mark_eV": -9.2}, "As 4p": {"electrons_per_atom": 1.2, "centre_eV": -6.37, "lower_mark_eV": -7.0, "upper_mark_eV": -5.0}, "O 2p": {"electrons_per_atom": 4.9, "centre_eV": -3.95, "lower_mark_eV": -7.1, "upper_mark_eV": -2.2}}, "shares_within_0.3_eV_of_the_valence_band_top_percent": {"Am 5f": 92, "O 2p": 6, "the rest": 1}, "shares_within_0.3_eV_of_the_conduction_band_bottom_percent": {"Am 5f": 91, "O 2p": 5, "Am 6d": 1, "the rest": 2}, "shares_of_the_highest_filled_state_percent": {"Am 5f": 90, "O 2p": 9, "the rest": 1}, "shares_of_the_lowest_empty_state_percent": {"Am 5f": 92, "O 2p": 3, "As 4s": 1, "Am 6d": 1, "the rest": 2}}, "ground_state": {"method": "r²SCAN", "program": "our DFT code", "energy_above_hull_meV_per_atom": 0, "magnetic_order": "antiferromagnetic"}, "run_times": {"this_property": ["Our DFT code, r²SCAN single point with density of states (12 atoms, 6×6×6 k-mesh, 12×12×12 k-mesh for the density of states, spin-polarised): 1.7 min on 16 vCPUs (Intel Xeon)."]}}